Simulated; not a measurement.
{"formula": "YCo4Si", "space_group": "P-6m2", "property": "electric field gradients and quadrupole couplings", "method": {"name": "r²SCAN", "program": "dft", "known_error": "In our tests on 74 crystals, none a known magnet or with a U, 83 quadrupole couplings lay typically 10% from the measured ones, but small ones can be far off, and in four salts with nearly degenerate d orbitals Fe's Mössbauer splittings were mostly 1.6 to 3 times too large."}, "notes": ["The gradients are for atoms at rest. Vzz is the tensor's principal value of largest size. A coupling is the size of eQVzz/h, for the isotope's tabulated quadrupole moment Q (Stone, IAEA, INDC(NDS)-0833, 2021). A site's number counts its element's sites in the structure's order.", "The gradients are those of the magnetic state, whose order, uneven filling of the orbitals or slight distortion can give a site a gradient or an asymmetry that the structure's symmetry forbids. Where it makes a site's atoms differ, the largest is given. An NQR line leaves out the hyperfine field of that order, which would split it.", "The remaining notes are on the crystal's structure and ground state.", "r²SCAN puts the magnetic metals Cr, Fe and Co too low in energy beside many of their compounds, so one that has been made can seem unstable, most of all where that element is among its competing phases.", "r²SCAN can give a metal moments that are too large, or that the real one lacks, and can choose the wrong order."], "caution": "Some of these results are doubtful; see the notes after them.", "structure": {"cell": {"a": 5.037, "c": 3.767}, "sites": [["Y", "1a", 0, 0, 0], ["Co", "1c", "1/3", "2/3", 0], ["Co", "3k", 0.5002, 0.4998, 0.5], ["Si", "1e", "2/3", "1/3", 0]], "relaxed_in": "r²SCAN", "starting_structure": "a calculated one from the Materials Project"}, "values": {"sites": {"Y": {"Vzz_1e21_V_per_m2": 6.78, "asymmetry": 0.0}, "Co1": {"Vzz_1e21_V_per_m2": -0.81, "asymmetry": 0.0, "Vzz_axis": "along c", "isotope": "59Co", "quadrupole_coupling_size_MHz": 8.22, "highest_NQR_line_MHz": 1.76}, "Co2": {"Vzz_1e21_V_per_m2": 4.07, "asymmetry": 0.34, "Vzz_axis": "at right angles to c", "isotope": "59Co", "quadrupole_coupling_size_MHz": 41.4, "highest_NQR_line_MHz": 8.76}, "Si": {"Vzz_1e21_V_per_m2": -2.79, "asymmetry": 0.0}}}, "ground_state": {"method": "r²SCAN", "program": "dft", "energy_above_hull_meV_per_atom": 84, "magnetic_order": "ferromagnetic"}, "notes_on_the_results": {"notes": ["By Löwdin's projections, Co1's d orbitals hold 7.72 electrons, and dxy + dx²−y² − (dxz + dyz)/2 − dz² is +0.20, with z along the axis of Vzz; Co2's d orbitals hold 7.82 electrons, and dxy + dx²−y² − (dxz + dyz)/2 − dz² is −0.05, with z along the axis of Vzz. These counts move charge from anions to cations, so they compare only between sites with like neighbours, and to about 0.03 electron. A positive imbalance makes Vzz more positive, but uneven p orbitals, which aren't counted, often outweigh it.", "At Y and Si, a coarser mesh of k-points may change the gradient by up to a quarter, or by 0.04 × 10²¹ V/m² where it is small."]}, "run_times": {"this_property": ["r²SCAN single point with electric field gradients, 2 runs (6 atoms, spin-polarised): 62 s (2,873 k-points) and 1.7 min (5,632 k-points) on 16 vCPUs (Intel Xeon).", "r²SCAN single point (6 atoms, 1,300 k-points, spin-polarised): 2.9 min on 4 vCPUs (Intel Xeon).", "Together these used 56 vCPU-minutes."]}}